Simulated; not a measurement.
{"reaction": "Cd(OH) → Cd + OH", "what": "Loss of OH from hydroxocadmium as a radical, in the gas", "ligands": {"OH": "hydroxo"}, "about": "Each species is calculated as one uncharged molecule in vacuum, in its lowest form found, whatever its form in a real solid, liquid or vapour. Molecules are chosen to fill series, and some have never been made.", "series": ["Loss of OH from M(OH) as a radical, in the gas", "Loss of X from CdX as a radical, in the gas"], "method": {"program": "The DFT code, in Gaussian basis sets, with all electrons and scalar relativity (X2C).", "structures": "Shapes, conformers and spins were searched with the learned potential OrbMol-v2. The lowest few of each spin were then relaxed in PBE0-D3(BJ), which also gave the harmonic vibrations. That used x2c-TZVPPall on C and H, and the energies' basis on other atoms.", "energies": "Single points on those structures, each with a search for lower electronic states, in x2c-TZVPPall (quadruple zeta from K on) with added diffuse functions, and with no counterpoise correction. Open shells are unrestricted, and so is a singlet where that lowers it. Each species has the spin that is lowest in ωB97M-V, which is the main method. ωB97M(2) is a double hybrid.", "CCSD(T)": "On restricted Hartree–Fock orbitals, in x2c-TZVPPall, plus MP2's change on going to x2c-QZVPPall with added diffuse functions. Hf to Hg instead have cc-pwCVTZ-PP and cc-pwCVQZ-PP, with core potentials. The valence is correlated, with any shells just under it, and the rest is frozen. It isn't extrapolated to a complete basis.", "thermal_terms": "An ideal gas at 1 bar, of rigid rotors with PBE0-D3(BJ)'s unscaled harmonic vibrations. The entropy of modes under about 100 cm⁻¹ is damped by Grimme's formula. Only one conformer counts, so entropies and free energies of floppy molecules are rough. All the methods share these terms, and the spin–orbit shift.", "charges_and_bond_orders": "Intrinsic charges and spin populations come from the DFT code's own form of intrinsic atomic orbitals, and bond orders are Wiberg–Mayer indices in similar orbitals.", "spin_orbit_coupling": "Its shift is that of self-consistent two-component PBE0, in a triple-zeta basis with spin–orbit core potentials on heavy atoms. A light degenerate radical has its first-order lowering instead, and a free F, Cl or Br atom has its hydride's shift plus that lowering (an atom's from the DFT code's built-in PBE atom)."}, "check_against_measurements": "This reaction counts as unchecked, as the check had too few cases like it. On 36 measured main-group bond enthalpies (nearly all to H, halogens or alkyls, and none of them to Ga or In), ωB97M-V is off by a mean of 10 kJ/mol (3.1%), and passes the marks that were set beforehand.", "check_of_the_search": "Of 139 random reactions that were searched again, with 2.5 times the effort and other random starts, 0 of 263 species and 2 of 32 saddles came out over 4 kJ/mol lower. The largest fall in a barrier was 41 kJ/mol (13%). The reaction enthalpies moved by a mean of 0.1 kJ/mol (0.04%). That leaves out 1 whose repeat hadn't ended.", "products_less_reactants": {"enthalpy_at_298_K_kJ_per_mol": {"ωB97M-V": 142.9, "PBE0-D3(BJ)": 138.4, "r²SCAN-D4": 152.5, "ωB97M(2)": 141.6, "CCSD(T)": 127.0}, "agreement": "The 5 values agree on its sign. They span 25 kJ/mol, or 18% of ωB97M-V's.", "its_parts_kJ_per_mol": {"ωB97M-V electronic energy": 146.8, "spin–orbit shift": -0.6, "PBE0-D3(BJ) zero-point energy": -7.9, "heating to 298 K": 4.6}, "PBE0-D3(BJ)_entropy_at_298_K_J_per_mol_K": 90, "ωB97M-V_Gibbs_energy_at_1_bar_kJ_per_mol": {"298 K": 116, "500 K": 97, "700 K": 79}, "D3(BJ)_dispersion's_part_of_PBE0's_value_kJ_per_mol": 2.3}, "the_broken_bond_in_PBE0-D3(BJ)": {"ligand": "OH", "distances_Å": {"Cd–O": 2.042}, "bond_order": 0.54, "relaxed_force_constant_N_per_m": 197, "ligand's_intrinsic_charge_e": -0.73, "ligand's_Bader_charge_e": -0.58, "electronic_energy_to_part_the_unrelaxed_fragments_kJ_per_mol": 141, "their_relaxation_afterwards_kJ_per_mol": {"the rest": 0, "the ligand": 0}}, "ceilings_on_the_rate": {"method": "A rough ceiling, as no path was searched: the equilibrium constant, times the rate at which the two products would rejoin if every collision of hard spheres 5 Å across did so, and at most kT/h. A barrier to rejoining, a change of spin or the need to line up makes the real rate lower, perhaps by powers of ten. It's the forward rate alone, in the high-pressure limit, so a small molecule at a reactor's pressure can be far slower, and a surface far faster. The rates aren't checked against measurements, and an error of 10 kJ/mol changes one 8-fold at 300 °C. The methods share their entropies, whose error can be tenfold too, and isn't in the spread.", "200 °C": {"log10_of_the_rate_per_s": {"ωB97M-V": -1.0, "PBE0-D3(BJ)": -0.5, "r²SCAN-D4": -2.1, "ωB97M(2)": -0.9, "CCSD(T)": 0.7}, "spread_across_methods_in_powers_of_ten": 2.8, "in_ωB97M-V": {"set_by": "the products' parting", "ΔH_kJ_per_mol": 144, "log10_of_the_prefactor_of_exp(−ΔH/RT)_per_s": 14.9}}, "300 °C": {"log10_of_the_rate_per_s": {"ωB97M-V": 1.7, "PBE0-D3(BJ)": 2.1, "r²SCAN-D4": 0.8, "ωB97M(2)": 1.8, "CCSD(T)": 3.1}, "spread_across_methods_in_powers_of_ten": 2.3, "in_ωB97M-V": {"set_by": "the products' parting", "ΔH_kJ_per_mol": 144, "log10_of_the_prefactor_of_exp(−ΔH/RT)_per_s": 14.9}}, "400 °C": {"log10_of_the_rate_per_s": {"ωB97M-V": 3.6, "PBE0-D3(BJ)": 4.0, "r²SCAN-D4": 2.9, "ωB97M(2)": 3.7, "CCSD(T)": 4.9}, "spread_across_methods_in_powers_of_ten": 2.0, "in_ωB97M-V": {"set_by": "the products' parting", "ΔH_kJ_per_mol": 145, "log10_of_the_prefactor_of_exp(−ΔH/RT)_per_s": 14.8}}}, "species": [{"species": "Cd(OH)", "name": "hydroxocadmium", "formula": "HCdO", "spin": "doublet", "⟨S²⟩_in_ωB97M-V": 0.756, "starts_relaxed": {"by the learned potential": 8, "by DFT, until clearly higher": 3}, "in_PBE0-D3(BJ)": {"bonds_to_the_centre": [{"ligand": "OH", "count": 1, "distances_Å": {"Cd–O": 2.042}, "bond_order": 0.54, "relaxed_force_constant_N_per_m": 197, "ligand's_intrinsic_charge_e": -0.73}], "centre's_charge_e": {"intrinsic": 0.73, "Bader": 0.58}, "centre's_intrinsic_spin_population": 0.73, "dipole_moment_D": 2.41, "highest_filled_level_eV": -6.12, "orbital_gap_eV": 2.84, "zero_point_energy_kJ_per_mol": 30.5, "entropy_at_298_K_J_per_mol_K": 261, "strongest_harmonic_infrared_bands_[cm⁻¹,km/mol]": [[485, 48], [733, 35], [3873, 40]], "atoms_Å": "Cd 0.000 0.000 0.000; O -0.932 1.127 -1.425; H -0.312 1.728 -1.844"}}, {"species": "Cd", "name": "cadmium atom", "formula": "Cd", "spin": "singlet", "spins_tried": ["singlet", "triplet"], "in_PBE0-D3(BJ)": {"dipole_moment_D": 0.0, "highest_filled_level_eV": -6.33, "orbital_gap_eV": 5.69, "zero_point_energy_kJ_per_mol": 0.0, "entropy_at_298_K_J_per_mol_K": 168, "atoms_Å": "Cd 0.000 0.000 0.000"}}, {"species": "OH", "name": "hydroxyl radical", "formula": "HO", "smiles": "[OH]", "spin": "doublet", "⟨S²⟩_in_ωB97M-V": 0.753}], "run_times": ["search over shapes, conformers and spins, with the learned potential OrbMol-v2, 2 runs (2 to 3 atoms): 10 to 14 s each on 4 vCPUs (AMD EPYC, Intel Xeon).", "PBE0-D3(BJ) relaxations and vibrations, in the DFT code, 3 runs (1 to 3 atoms): 5 to 101 s each on 4 vCPUs (AMD EPYC).", "single points in four functionals, with PBE0's charges and bond orders, in the DFT code, 3 runs (1 to 3 atoms): 8 to 46 s each on 4 vCPUs (AMD EPYC).", "PBE0 single points without and with spin–orbit coupling, in the DFT code, 3 runs (1 to 3 atoms): 4 to 20 s each on 4 vCPUs (AMD EPYC).", "CCSD(T) in a triple-zeta basis, and MP2 in a quadruple-zeta one, in the DFT code, 3 runs (1 to 3 atoms): 3 to 28 s each on 4 vCPUs (AMD EPYC).", "PBE0-D3(BJ) single points of the two unrelaxed fragments, in the DFT code (1 atoms): 7 s on 4 vCPUs (AMD EPYC)."]}